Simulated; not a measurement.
{"formula": "Li3Sc3TiSe8", "space_group": "R-3m", "property": "electric field gradients and quadrupole couplings", "method": {"name": "r²SCAN", "program": "dft", "known_error": "In our tests on 74 crystals, 83 quadrupole couplings of various elements lay typically 10% from the measured ones, and within 25% four times in five, though small ones can be far off."}, "notes": ["The gradients are for atoms at rest. Vzz is the tensor's principal value of largest size. A coupling is the size of eQVzz/h, for the isotope's tabulated quadrupole moment Q (Stone, IAEA, INDC(NDS)-0833, 2021). A site's number counts its element's sites in the structure's order."], "caution": "Some of these results are doubtful; see the notes after them.", "values": {"sites": {"Li": {"Vzz_1e21_V_per_m2": 0.006, "asymmetry": 0.81, "isotope": "7Li", "quadrupole_coupling_size_MHz": 0.0062, "highest_NQR_line_MHz": 0.0034}, "Sc": {"Vzz_1e21_V_per_m2": -0.33, "asymmetry": 0.15, "Vzz_axis": "at 38° to its shortest bond (to Se)", "isotope": "45Sc", "quadrupole_coupling_size_MHz": 1.74, "highest_NQR_line_MHz": 0.371}, "Ti": {"Vzz_1e21_V_per_m2": -0.61, "asymmetry": 0.0, "isotope": "49Ti", "quadrupole_coupling_size_MHz": 3.65, "highest_NQR_line_MHz": 0.782}, "Se1": {"Vzz_1e21_V_per_m2": 0.37, "asymmetry": 0.0}, "Se2": {"Vzz_1e21_V_per_m2": 4.37, "asymmetry": 0.01}}}, "structure": {"cell": {"a": 7.617, "c": 19.271}, "sites": [["Li", "9d", 0.5, 0, 0.5], ["Sc", "9e", 0.5, 0, 0], ["Ti", "3a", 0, 0, 0], ["Se", "6c", 0, 0, 0.2524], ["Se", "18h", 0.1606, 0.8394, 0.078]], "relaxed_in": "r²SCAN", "starting_structure": "a calculated one from the Alexandria database"}, "ground_state": {"method": "r²SCAN", "program": "dft", "energy_above_hull_meV_per_atom": 15, "magnetic_order": "none"}, "notes_on_the_results": {"notes": ["Among the atoms of Sc, Vzz lies along 3 different directions.", "Where the asymmetry is near 1, Vzz's sign and axis say little.", "The remaining notes are on the crystal's structure and ground state.", "At its size, the gap in r²SCAN is typically 20 to 40% too narrow, by our tests, and can be under half the real one."]}, "run_times": {"this_property": ["r²SCAN single point with electric field gradients (15 atoms, 5×5×5 k-mesh): 16 s on 4 vCPUs (Intel Xeon)."]}}